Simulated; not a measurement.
{"formula": "Bi2ClF5", "space_group": "Immm", "property": "band gap", "method": {"name": "HSE06, without phonons or spin–orbit coupling, but for the values that name the coupling", "program": "dft", "known_error": "In our tests on 56 compounds of Tl, Pb or Bi, HSE06 without spin–orbit coupling missed the measured gap by 0.5 eV on average, and was usually too wide."}, "notes": ["The change that spin–orbit coupling makes to the gap is from HSE06 made self-consistent with it.", "In our tests on 16 gaps under 4 eV, HSE06 with the coupling was 0.2 eV narrower than measured on average, and it can be 1 eV narrower in an ionic crystal.", "Coordinates of k are in the reciprocal axes of the conventional cell."], "values": {"band_gap_eV": 4.99, "gap_type": "indirect", "valence_top_at": "Γ", "conduction_bottom_at": "zone-boundary point k = (0, 0, 1)", "least_direct_gap_eV": 5.25, "least_direct_gap_at": "Γ", "band_gap_with_spin_orbit_eV": 4.1, "gap_type_with_spin_orbit": "direct, or nearly so", "least_direct_gap_with_spin_orbit_eV": 4.1}, "structure": {"cell": {"a": 3.867, "b": 7.215, "c": 9.126}, "sites": [["Bi", "4i", 0, 0, 0.2605], ["Cl", "2b", 0, 0.5, 0.5], ["F", "2c", 0.5, 0.5, 0], ["F", "8l", 0, 0.3224, 0.1789]], "relaxed_in": "r²SCAN", "starting_structure": "a calculated one from the Alexandria database"}, "ground_state": {"method": "r²SCAN", "program": "dft", "energy_above_hull_meV_per_atom": 17, "band_gap_eV": 4.37, "band_gap_with_spin_orbit_eV": 3.46, "magnetic_order": "none"}, "run_times": {"this_property": ["HSE06 single point with band energies, 2 runs (8 atoms, 45 k-points): 8 s (bands at 1 k-point) and 10 s (bands at 10 k-points) on 16 vCPUs (AMD EPYC).", "HSE06+SOC single point with band energies (8 atoms, 45 k-points, bands at 1 k-point): 31 s on 16 vCPUs (AMD EPYC).", "Together these used 13 vCPU-minutes."]}}